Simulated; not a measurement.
{"formula": "BiGaO3", "space_group": "Pcca", "property": "effective masses", "method": {"name": "r²SCAN without spin–orbit coupling or phonons, as the bare bands' conductivity masses, averaged over each edge's carriers at 300 K", "program": "The DFT code and BoltzTraP2 26.3.1", "known_error": "Without spin–orbit coupling, masses in compounds of Tl, Pb, Bi, Po or At can be far off, and in our tests on two lead chalcogenides were about four times the measured ones or more."}, "notes": ["A carrier's mass is the harmonic mean over directions.", "The distance to the next band is the least at one k-point, among the states within 0.1 eV of the edge.", "Spin–orbit coupling on its heavy atoms can change the masses markedly.", "Coordinates of k are in the reciprocal axes of the conventional cell.", "The remaining notes are on the crystal's structure and ground state.", "The measured crystal that matches it was made under high pressure, and may be only metastable at normal pressure.", "With spin–orbit coupling a gap in r²SCAN is usually too narrow, so it needn't be nearer the real one than the gap without."], "caution": "The crystal's structure or ground state is in some doubt; see the notes after the results.", "values": {"electron_mass_mₑ": 0.37, "electron_masses_by_direction_mₑ": {"along a": 0.34, "along c": 0.38, "along b": 0.39}, "electron_density_of_states_mass_mₑ": 0.36, "effective_density_of_conduction_states_at_300_K_per_cm3": 5.5e+18, "conduction_bottom_at": "zone-boundary point k = (0, 0.5, 0)", "distance_to_the_next_conduction_band_eV": 1.62, "hole_mass_mₑ": 1.6, "hole_masses_by_direction_mₑ": {"along b": 1.3, "along c": 1.7, "along a": 1.9}, "hole_density_of_states_mass_mₑ": 2.5, "effective_density_of_valence_states_at_300_K_per_cm3": 9.9e+19, "valence_top_at": "near k = (0.3, 0, 0)", "distance_to_the_next_valence_band_eV": 0.09}, "structure": {"cell": {"a": 5.432, "b": 5.141, "c": 9.967}, "sites": [["Bi", "4d", 0.25, 0, 0.1106], ["Ga", "4e", 0.25, 0.5, 0.3574], ["O", "4c", 0, 0.3625, 0.25], ["O", "8f", 0.0972, 0.2311, 0.9479]], "relaxed_in": "r²SCAN", "starting_structure": "a measured one from the Crystallography Open Database"}, "ground_state": {"method": "r²SCAN", "program": "dft", "energy_above_hull_meV_per_atom": 16, "magnetic_order": "none"}, "notes_on_the_results": {"notes": ["The remaining notes are on the crystal's structure and ground state.", "Only estimates put some other structures of this formula higher, so one may still be lower. They rest partly on a stored DFT result in the DFT code's r²SCAN+rVV10, shifted by a fit to the scale of the DFT code's r²SCAN, and partly on a structure that a learned potential relaxed, and DFT didn't.", "Without spin–orbit coupling, a wide gap in r²SCAN of an oxide of Bi is typically within about 10% of the measured edge of absorption."]}, "run_times": {"this_property": ["r²SCAN single point with band energies, 6 runs (20 atoms, 36 k-points): from 8 s (bands at 42 k-points) to 62 s (bands at 320 k-points) on 16 vCPUs, summing to 3.0 min.", "r²SCAN single point with band energies (20 atoms, 36 k-points, bands at 1 k-point): 10 s on 4 vCPUs (AMD EPYC).", "BoltzTraP2, band interpolation and Boltzmann transport (20 atoms, 5 bands, 611 irreducible k-points): 16 s on 4 vCPUs (AMD EPYC).", "Together these used 49 vCPU-minutes."]}}